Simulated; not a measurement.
{"formula": "Rb2SrCl6", "space_group": "C2/m", "property": "refractive index and optical absorption", "method": {"name": "r²SCAN+rVV10 by independent particles, moved to HSE06's gap, without excitons, local fields, phonons or spin–orbit coupling", "program": "dft", "known_error": "In our tests on 54 crystals with direct gaps over 1.2 eV, it missed the refractive index measured below the gap by 3% on average, while Abbe numbers were about a quarter too high, and absorption near the edge was often only half the measured."}, "notes": ["Local fields, which are strong in a molecule or a molecular ion, would lower the index most along its bonds, and can halve the birefringence.", "The onsets rest on HSE06's gap, which is too narrow in such halides, and leave out excitons, which lower a real edge and so take back part of that error. In our tests on five, that gap lay from 1.5 eV under the measured edge of absorption to 0.3 above it.", "Coordinates of k are in the reciprocal axes of the conventional cell.", "The remaining notes are on the crystal's structure and ground state.", "The gap of a halide in r²SCAN+rVV10 is typically 25 to 35% too narrow, by our tests."], "caution": "Some of these results are doubtful; see the notes after them.", "structure": {"cell": {"a": 14.741, "b": 4.492, "c": 8.978, "beta": 109.41}, "sites": [["Rb", "4i", 0.2093, 0, 0.7018], ["Sr", "2a", 0, 0, 0], ["Cl", "4i", 0.1406, 0, 0.3088], ["Cl", "4i", 0.3811, 0, 0.0517], ["Cl", "4i", 0.4672, 0, 0.3787]], "relaxed_in": "r²SCAN+rVV10", "starting_structure": "a calculated one from the Alexandria database"}, "values": {"refractive_index_at_long_wavelengths": 1.71, "electronic_permittivity": 2.93, "refractive_index_at_589_nm": 1.76, "refractive_index_at_589_nm_by_polarisation": {"at 7° from a": 1.59, "along b": 1.6, "nearly perpendicular to the ab plane": 2.05}, "birefringence_at_long_wavelengths": 0.378, "birefringence_at_589_nm": 0.456, "abbe_number": 20, "onset_of_direct_absorption_at_1_per_μm_eV": 4.22, "onset_above_band_gap_eV": 0.01, "onset_of_direct_absorption_at_10_per_μm_eV": 4.26, "direct_absorption_at_589_nm_per_μm": 0, "efficiency_of_an_ideal_solar_cell_0.5_μm_thick_by_direct_absorption_percent": 0.0}, "ground_state": {"method": "r²SCAN+rVV10", "program": "dft", "energy_above_hull_meV_per_atom": 66, "magnetic_order": "none"}, "notes_on_the_results": {"notes": ["Every transition is moved up by 1.05 eV, which makes the least direct gap 4.22 eV, as in HSE06. That is also its band gap, to within 0.02 eV.", "The transition across r²SCAN+rVV10's least direct gap, at the zone-boundary point k = (0, 0, 0.5), is weak: its Kane energy 2|p|²/m is 0.15 eV, as a mean over polarisations. The first transition at that point whose mean Kane energy is 1 eV or more lies 0.93 eV higher. But absorption is strong just above that gap, so the transition across the least direct gap doesn't describe the edge.", "Some polarisation reaches 1 per μm at 4.22 eV, but from 6.22 to 6.61 eV none does, and only at 6.89 eV do they all. The first polarisation lies nearly perpendicular to the ab plane and the last at 48° from c, 34° apart. In between, the strongest absorption falls back to 0.00 per μm, at 6.48 eV.", "Up to 11 eV, the mean ε₂, smoothed by 0.1 eV, has peaks of 3.4 at 4.4 eV, 4.5 at 5.2 eV and 4.1 at 9.5 eV.", "A weaker band lies below the main absorption, and the onset at 1 per μm may be either's.", "The remaining notes are on the crystal's structure and ground state.", "The crystal's relaxation began in space group P-1 with 9 atoms in the primitive cell, and ended within 0.03 Å of the higher symmetry of space group C2/m."]}, "run_times": {"this_property": ["HSE06 single point with band energies (9 atoms, 24 k-points, bands at 6 k-points): 18 s on 16 vCPUs (Intel Xeon).", "r²SCAN+rVV10 single point with independent-particle optics (9 atoms, 80 k-points, 40-point k-mesh for the optics, 90 bands, k·p interpolation between the k-points): 78 s on 4 vCPUs (Intel Xeon).", "r²SCAN+rVV10 single point with independent-particle optics (9 atoms, 80 k-points, 1 k-point for the optics, 26 empty bands): 15 s on 16 vCPUs (AMD EPYC).", "Together these used 14 vCPU-minutes."]}}